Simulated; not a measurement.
{"formula": "EuMnTeO6", "space_group": "P312", "property": "relaxed structure and formation energy", "method": {"name": "r²SCAN+U (U = 1.7 eV on Mn)", "program": "dft", "known_error": "On oxides and halides with a U in our tests, it missed measured formation enthalpies by 0.03 eV per atom and volumes by 1% on average. Its competing phases and elements may have used any of our builds. Put on one zero, their energies agreed within 0.13 meV per atom in nine of ten, but about one magnetic run in fifty ended in another state."}, "notes": ["A learned potential took the relaxation's first steps, and DFT finished it. No distortion of lower symmetry was looked for, except any that an order of spins or orbitals brings, so the crystal may be unstable against one.", "The values with spin–orbit coupling rest on a further run, with no atom moved and the spins started along c. All the others leave it out.", "The hull is built from a list of measured and predicted phases of these elements, in the same method. Most of those were relaxed by a learned potential and then loosely by DFT, which in a few left the potential's cell as it was.", "The energies of the metals with a U, and of O₂, F₂ and Cl₂, each have a shift that is fitted to measured formation enthalpies.", "Our list of phases has no other structure of this formula, so none was compared.", "r²SCAN can make the volume of a compound of divalent Eu 5% too small. It also binds trivalent Eu too weakly, by about 0.6 eV for each Eu atom beyond its usual error, in our test against measurement.", "r²SCAN+U can choose the wrong magnetic order, or give one to a crystal that really has none."], "caution": "Some of these results are doubtful; see the notes after them.", "structure": {"cell": {"a": 5.149, "c": 5.103}, "sites": [["Eu", "1a", 0, 0, 0], ["Mn", "1d", "1/3", "2/3", 0.5], ["Te", "1f", "2/3", "1/3", 0.5], ["O", "6l", 0.3739, 0.0077, 0.7113]], "relaxed_in": "r²SCAN+U (U = 1.7 eV on Mn)", "before_relaxation": {"source": "a guess, made by putting other elements into another crystal's structure, and relaxing or resizing it with learned potentials", "space_group": "P312", "cell": {"a": 5.11, "c": 5.155}, "sites": [["Eu", "1a", 0, 0, 0], ["Mn", "1d", "1/3", "2/3", 0.5], ["Te", "1f", "2/3", "1/3", 0.5], ["O", "6l", 0.3726, 0.0024, 0.7076]]}}, "values": {"formation_energy_eV_per_atom": -2.104, "energy_above_hull_meV_per_atom": 0, "band_gap_eV": 0.0, "states_at_fermi_level_per_eV_per_atom": 0.35, "unenhanced_sommerfeld_coefficient_mJ_per_K2_per_mol_of_atoms": 0.81, "density_g_per_cm3": 6.1, "volume_Å3_per_atom": 13.02, "magnetic_order": "ferromagnetic", "kind_of_order_is_decided_in_this_method": true, "net_moment_μB_per_formula_unit": 10.0, "formation_energy_with_spin_orbit_eV_per_atom": -2.101, "band_gap_with_spin_orbit_eV": 0.0, "states_at_fermi_level_with_spin_orbit_per_eV_per_atom": 0.34, "dimensions_of_bonding": 3, "is_polar": false, "nearest_neighbours_Å": {"Te–O": 1.93, "Mn–O": 1.98, "Eu–O": 2.41}, "neighbours": {"Eu": "6 O at 2.41 Å [EuO₆ octahedron, angles 87 to 95°]", "Mn": "6 O at 1.98 Å [MnO₆ octahedron, angles 80 to 95°]", "Te": "6 O at 1.93 Å [TeO₆ octahedron, angles 82 to 95°]", "O": "1 Te at 1.93 Å, 1 Mn at 1.98 Å (Te–O–Mn 99°) and 1 Eu at 2.41 Å"}, "shortest_distances_of_other_pairs_Å": {"Eu–Mn": 3.92}, "lowest_mixture_of_other_formulas": [{"formula": "Eu2TeO6", "space_group": "P2_12_12_1", "share_of_atoms": 0.5, "formation_energy_eV_per_atom": -2.482, "structure_is_by_analogy": true}, {"formula": "Mn2TeO6", "space_group": "P312", "share_of_atoms": 0.5, "formation_energy_eV_per_atom": -1.665, "structure_is_from": "our own calculations"}], "energy_above_that_mixture_meV_per_atom": -30}, "notes_on_the_results": {"notes": ["The states at the Fermi level are averaged over about 0.1 eV. Its bands overlap so little that this average may be what gives it most of them, so they and the Sommerfeld coefficient are only rough.", "Through its 6 O, Eu shares corners with 6 Mn and 6 Te. Through its 6 O, Mn shares edges with 3 Te, and corners with 6 Eu. Through its 6 O, Te shares edges with 3 Mn, and corners with 6 Eu.", "The formation energy is relative to distorted bcc Eu (antiferromagnetic in r²SCAN), Mn's fitted energy, trigonal Te and O₂'s fitted energy.", "The relaxed crystal is itself among the listed phases, one built by analogy with a form of SrMnTeO₆.", "Its Eu has a moment of about 6 μB, which marks it as trivalent, or nearly so. The real trivalent ion has no moment in its ground state, since its orbital moment, which is left out here, cancels its spin. r²SCAN+U also puts its one empty majority-spin 4f level at or just above the Fermi level, which closes any real gap or makes it far too narrow.", "In its magnetic order, a distortion strains the crystal by up to 1.4% and shifts atoms by up to 0.07 Å, which is averaged out in the structure that is given. Before that averaging, Mn has 6 O (2 at 1.93, 2 at 1.94 and 2 at 2.07 Å); Eu has 6 O (2 at 2.37 and 4 at 2.43 Å).", "Occupations of the d shells' natural orbitals, out of 1 for each spin, with U = 1.7 eV on Mn: Mn, majority 0.99 × 3, 0.84, 0.48 and minority 0.26, 0.20, 0.09, 0.08, 0.06.", "The electrons with a U may settle in several states, and this is the lowest that a search found in this cell.", "Any gap is under 0.05 eV, as the valence and conduction bands touch or nearly do. r²SCAN puts europium's filled 4f states too high, which often closes a gap, and then makes its magnetic order unreliable. In that functional the crystal's electrons nearly fill whole bands, so the real one may well be a semiconductor."]}, "run_times": {"relaxation_and_ground_state": ["The learned potential PET-OMat, first guess at the structure, which DFT may not use (9 atoms): 12 s on 4 vCPUs (AMD EPYC).", "r²SCAN+U single point (9 atoms, 96 k-points, spin-polarised): 31 s on 4 vCPUs (AMD EPYC).", "r²SCAN+U search for the lowest filling of the orbitals, 3 runs (9 atoms, 3×3×3 k-mesh, spin-polarised, light settings): 24 to 98 s each on 4 vCPUs (AMD EPYC), summing to 3.4 min.", "r²SCAN+U single point, 13 runs (9 atoms, spin-polarised): from 7 s (48 k-points, light settings) to 25 s (96 k-points) on 4 vCPUs (AMD EPYC), summing to 3.9 min.", "r²SCAN+U single point, 11 runs (spin-polarised): from 11 s (18 atoms, 128 k-points, light settings) to 52 s (36 atoms, 60 k-points, light settings) on 16 vCPUs, summing to 4.6 min.", "r²SCAN+U relaxation, 5 runs (spin-polarised): from 21 s (9 atoms, 720 k-points, 2 steps) to 2.1 min (18 atoms, 360 k-points, 7 steps) on 16 vCPUs, summing to 5.1 min.", "r²SCAN+U single point with band energies, 2 runs (9 atoms, 720 k-points, spin-polarised): 46 s (bands at 27 k-points) and 68 s (bands at 529 k-points) on 16 vCPUs (Intel Xeon).", "r²SCAN+U single point with density of states (9 atoms, 180 k-points, 1,440-point k-mesh for the density of states, spin-polarised): 17 s on 16 vCPUs (AMD EPYC).", "r²SCAN+U+SOC single point with density of states (9 atoms, 180 k-points, 1,440-point k-mesh for the density of states): 96 s on 16 vCPUs (Intel Xeon).", "Together these used 4.1 vCPU-hours."]}}